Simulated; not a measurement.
{"capacitor": "A film of polar (Pca2₁) ZrO₂ (001), 8 cation planes thick, at the polar bulk's lattice, between Mo(110) electrodes, with 1 O removed for each outermost cation at the top face", "model": "It's a periodic stack at 0 K, which starts as one domain with abrupt, coherent interfaces, though the search may move their outermost anions. One slab of the electrode joins the film's top to the next image's bottom, which shorts the capacitor. The cell's area is 80.0 Å², each plane has 6 of the film's cations, and the electrodes are strained onto it. Unless a change is named, the film starts stoichiometric, with each face ending in half of a plane of O, one for each outermost cation. Polarisation is counted from the cubic fluorite's, with every O kept between its two planes of cations.", "method": "Plane-wave PAW DFT in VASP 6.6.1 at 520 eV, with 2 irreducible k-points, Gaussian smearing of 0.15 eV and no spin. For each face the learned potential PET-MAD proposed structures, from a basin-hopping search of the registry and the outermost atoms' places, at one orientation of the electrode. Where it found several low ones, they were ranked by three DFT steps each, in a film of 6 cation planes whose middle was held as in the bulk. The whole stack's atoms and its third cell vector were then relaxed in r²SCAN+rVV10, with PET-MAD proposing the steps. Every other method is a single point on that structure. A barrier is the distance from the Fermi level to the film's band edge, extrapolated to its outermost cations along the straight line of the electrostatic potential at its middle's atoms, whose slope is the field. In a polar (001) fluorite that line is fitted with a tail from each face, which falls to 31% a plane, so its field is the one that the middle would have without the faces' distortions. r²SCAN+rVV10's edges are those of a crystal that repeats the film's middle, on a Γ-centred mesh and without spin–orbit coupling. Each other method's edges are those, moved by its difference from r²SCAN+rVV10 in the bulk. r²SCAN+rVV10, PBEsol, LDA and RPBE, whose gaps are too small, are each self-consistent in the whole stack, as is TASK, whose gap is wider. The values with HSE06's edges keep r²SCAN+rVV10's potential and Fermi level in the stack. The polarisation is the Berry phase of the crystal that repeats the middle, and the displacement field adds the electrons' response to the film's field, by PBEsol's optical permittivity. A layer's offset is null where it lacks a fifth or more of the bulk's anions. A contact is a pair within 1.2 times the sum of its covalent radii, and isn't a bond where anions lie between two metals.", "known_errors": "These ideal interfaces miss our marks against measured ones, which are rough, oxidised and full of defects. Our 52 barriers with HSE06's edges are a mean of 0.6 eV (28%) off, counting three that we couldn't calculate as wholly wrong, and their changes between electrodes 0.47 eV (94%), with 71% of signs right. In GaN the Fermi level always came out too near the valence band, by up to 1.2 eV. In our own tests, HSE06 in the whole stack differed from its edges alone by a mean of 0.15 eV, and by up to 0.7 (25%). An electrode twice as thick moved two stacks' barriers by up to 0.07 eV (3%), and Quantum ESPRESSO matched VASP's PBEsol barriers to a mean of 0.01 eV (under 1%). The barriers' changes on switching also miss our mark. Eight are a mean of 0.7 eV (130%) from measured ones, which is worse than guessing no change. SrRuO₃'s screening length on BaTiO₃ is 2.1 and 3.4 times two measured ones. An electrode twice as thick moved two stacks' changes by 0.05 eV (14 and 10%). The four built-in voltages that we checked against measurements were a mean of 1.3 V (about 190%) off, and two had the wrong sign. These energies have no measured values to be checked against. Faces of nearly the same energy can have very different barriers, and the search can miss a lower one. Between HfO₂, Hf₀.₅Zr₀.₅O₂ and ZrO₂ on one electrode, beyond the usual shift between those films, 30% of the barriers differed by over 0.25 eV (14% of their mean), and the worst by 2.5 eV, which can reverse the change on switching. So such a difference may come from the face that was found, and not from the film or electrode.", "numerical_checks": {"polarised_upwards": "The relaxation took 10 DFT points, and left a largest force of 0.024 eV/Å. With the faces' tails fitted, r²SCAN+rVV10's voltage across the film, as the top's barrier less the bottom's, is -0.86 V, where a plain line gives -0.93. A single point with spin ended with no moment over 0.05 µB. A finer k-mesh moves PBEsol's barriers by up to 0.013 eV (0.3% of its gap), and the voltage across the film from -0.732 to -0.729 V (by 0%).", "polarised_downwards": "The relaxation took 23 DFT points, and left a largest force of 0.051 eV/Å. With the faces' tails fitted, r²SCAN+rVV10's voltage across the film, as the top's barrier less the bottom's, is -0.20 V, where a plain line gives -0.02. A single point with spin ended with no moment over 0.05 µB. A finer k-mesh moves PBEsol's barriers by up to 0.018 eV (0.5% of its gap), and the voltage across the film from -0.182 to -0.175 V (by 4%)."}, "doubts": ["Some of these results are doubtful; see the notes after them."], "the_film's_bulk": {"lattice": "stress-free", "atoms_in_its_cell": 12, "that_cell's_r²SCAN+rVV10_edges_A": [5.269, 5.059, 5.081], "angles_deg": [90.0, 90.0, 90.0], "gaps_eV": {"r²SCAN+rVV10": 4.39, "PBEsol": 3.83, "LDA": 3.79, "RPBE": 3.93, "TASK": 5.1, "HSE06": 5.53}, "the_polar_phase's_r²SCAN+rVV10_polarisation_across_the_film_uC_per_cm2": 54.3, "its_PBEsol_optical_permittivity": 5.43}, "the_electrodes": {"crystal": "bcc Mo", "face": "Mo(110)", "r²SCAN+rVV10_bulk_a_b_c_A": [3.14, 3.14, 3.14], "principal_strains_to_fit_the_film_percent": [3.0, 1.2], "atomic_planes": 5, "atoms_in_its_first_plane": {"Mo": 11}}, "on_switching": {"about": "Each polarity has its own lowest interfaces, so these include any change in their bonding or registry, which a real electrode may not follow. The effective screening length is ε₀ times the barrier's change over the displacement field's, and is negative where that bonding outweighs the imperfect screening.", "the_bottom_electrode": {"electron_barrier_with_the_polarisation_pointing_away_less_towards_it_eV": {"r²SCAN+rVV10": -0.11, "PBEsol": -0.09, "LDA": -0.09, "RPBE": -0.1, "TASK": -0.14, "the_methods_agree_in_sign": "yes", "PBEsol_on_a_finer_k-mesh": -0.09}, "r²SCAN+rVV10_effective_screening_length_A": -0.01}, "the_top_electrode": {"electron_barrier_with_the_polarisation_pointing_away_less_towards_it_eV": {"r²SCAN+rVV10": 0.77, "PBEsol": 0.64, "LDA": 0.62, "RPBE": 0.68, "TASK": 0.93, "the_methods_agree_in_sign": "yes", "PBEsol_on_a_finer_k-mesh": 0.65}, "r²SCAN+rVV10_effective_screening_length_A": 0.072}, "built-in_voltage_as_the_top's_electron_barrier_less_the_bottom's_interpolated_to_no_displacement_field_V": {"r²SCAN+rVV10": -0.59, "PBEsol": -0.5, "LDA": -0.49, "RPBE": -0.53, "TASK": -0.7, "the_methods_agree_in_sign": "yes"}, "mean_of_the_two_electron_barriers_upwards_less_downwards_eV": {"r²SCAN+rVV10": -0.44, "PBEsol": -0.37, "LDA": -0.36, "RPBE": -0.39, "TASK": -0.54, "the_methods_agree_in_sign": "yes"}, "energy_polarised_upwards_less_downwards_J_per_m2": {"r²SCAN+rVV10": 0.27, "PBEsol": 0.21, "LDA": 0.17, "RPBE": 0.27, "the_methods_agree_in_sign": "yes", "PBEsol_on_a_finer_k-mesh": 0.19}, "r²SCAN+rVV10_voltage_on_the_top_electrode_that_would_make_both_equally_stable_to_first_order_V": -0.28}, "what_the_change_does": {"about": "These are against the same capacitor with no change. The changed face was searched afresh, so they include any change in its reconstruction or registry, which can outweigh a small change's own effect. The O goes to O₂ at 0 K, with no zero-point energy or correction of the molecule's binding.", "without_the_change": "It stays polar, with 98% of the bulk's polarisation across its middle.", "polarised_upwards": {"outcome": "It stays polar, with 78% of the bulk's polarisation across its middle.", "shift_of_the_top's_electron_barrier_eV": {"r²SCAN+rVV10": -0.96, "PBEsol": -0.81, "LDA": -0.79, "RPBE": -0.85, "TASK": -1.15, "the_methods_agree_in_sign": "yes"}, "energy_of_the_change_eV_for_each_atom_removed": {"r²SCAN+rVV10": 4.78, "PBEsol": 4.46, "LDA": 4.91, "RPBE": 3.92, "the_methods_agree_in_sign": "yes", "PBEsol_on_a_finer_k-mesh": 4.48}}, "polarised_downwards": {"outcome": "It stays polar, with 102% of the bulk's polarisation across its middle.", "shift_of_the_top's_electron_barrier_eV": {"r²SCAN+rVV10": -0.21, "PBEsol": -0.19, "LDA": -0.19, "RPBE": -0.19, "TASK": -0.24, "the_methods_agree_in_sign": "yes"}, "energy_of_the_change_eV_for_each_atom_removed": {"r²SCAN+rVV10": 4.56, "PBEsol": 4.29, "LDA": 4.77, "RPBE": 3.7, "the_methods_agree_in_sign": "yes", "PBEsol_on_a_finer_k-mesh": 4.33}}}, "polarised_upwards": {"outcome": "It stays polar, with 78% of the bulk's polarisation across its middle.", "between_the_outermost_cation_planes_A": 17.61, "barriers_at_the_bottom_and_top_eV": {"HSE06's edges on r²SCAN+rVV10's line-up": {"for_electrons": [1.7, 0.84], "for_holes": [3.85, 4.71]}, "r²SCAN+rVV10": {"for_electrons": [1.29, 0.43], "for_holes": [3.12, 3.99]}, "PBEsol": {"for_electrons": [1.08, 0.35], "for_holes": [2.77, 3.5]}, "LDA": {"for_electrons": [1.04, 0.33], "for_holes": [2.77, 3.48]}, "RPBE": {"for_electrons": [1.13, 0.37], "for_holes": [2.82, 3.58]}, "TASK": {"for_electrons": [1.55, 0.53], "for_holes": [3.57, 4.6]}, "PBEsol_on_a_finer_k-mesh": {"for_electrons": [1.09, 0.36], "for_holes": [2.76, 3.49]}}, "upward_field_in_the_film_MV_per_cm": {"r²SCAN+rVV10": -4.9, "PBEsol": -4.2, "LDA": -4.0, "RPBE": -4.3, "TASK": -5.8}, "r²SCAN+rVV10_in_the_middle": {"upward_polarisation_of_its_structure_at_no_field_uC_per_cm2": 42.1, "upward_displacement_field_uC_per_cm2": 39.8, "strain_across_the_film_percent": 0.3}, "r²SCAN+rVV10_cation_planes_from_the_bottom": {"height_A": [0.0, 2.5, 5.07, 7.61, 10.16, 12.71, 15.29, 17.61], "cations'_offset_above_their_layer's_anions_A": [null, 0.21, 0.23, 0.23, 0.23, 0.23, 0.22, null], "that_offset_in_the_bulk_A": [0.29, 0.29, 0.29, 0.29, 0.29, 0.29, 0.29, 0.29], "states_at_the_Fermi_level_per_eV_and_cation": [0.1, 0.0074, 0.00047, 0.00011, 0.00055, 0.0069, 0.049, 0.31], "nearest_phase_of_each_pair_of_neighbouring_layers": ["polar upwards", "polar upwards", "polar upwards", "polar upwards", "polar upwards", "polar upwards", "polar upwards, but distorted"], "cations'_mean_Bader_charge_e": [2.42, 2.68, 2.68, 2.68, 2.68, 2.68, 2.65, 1.88]}, "r²SCAN+rVV10_interfaces": {"bottom": {"outermost_cations_to_the_electrode's_first_plane_A": 2.75, "that_plane's_buckling_A": 0.29, "outermost_non-metals'_heights_beyond_those_cations_A": {"O": [1.1, 1.14, 1.18, 1.31, 1.33, 1.47]}, "contacts_from_the_film_to_the_electrode": [{"pair": "O–Mo", "per_nm2": 18.8, "shortest_and_mean_A": [2.08, 2.19]}, {"pair": "Zr–Mo", "per_nm2": 27.5, "shortest_and_mean_A": [2.91, 3.41]}], "Bader_charge_of_the_electrode's_nearer_half_e_per_nm2": 2.87, "outermost_non-metals'_mean_Bader_charges_e": {"O": -1.25}, "search": "PET-MAD relaxed 192 structures, and DFT tried 4. In J/m² over the chosen one they had 0.00, 0.04, 0.07, 0.21 in r²SCAN+rVV10, roughly, and 0.00, 0.04, 0.13, 0.20 on PET-MAD."}, "top": {"outermost_cations_to_the_electrode's_first_plane_A": 2.42, "that_plane's_buckling_A": 0.24, "contacts_from_the_film_to_the_electrode": [{"pair": "Zr–Mo", "per_nm2": 33.8, "shortest_and_mean_A": [2.68, 3.27]}], "the_film_is_reconstructed_here": "Its atoms under the outermost cations lie up to 0.7 Å from the bulk's sites.", "Bader_charge_of_the_electrode's_nearer_half_e_per_nm2": -4.84, "search": "Of 192 structures relaxed on PET-MAD, no other was distinct and low enough to try in DFT."}}, "r²SCAN+rVV10_structure": {"formula": "O90Zr48Mo55", "cell_A": [[5.269, 0.0, 0.0], [0.0, 15.177, 0.0], [-0.108, 3.23, 31.422]], "only_these_atoms_are_printed": "those from 0.7 Å inside the outermost cations' planes to 3.7 Å outside", "atoms_x_y_z_A": "Mo 0.66 14.72 -2.91; Mo 3.40 13.21 -2.89; Mo 2.09 6.38 -2.86; Mo 3.85 10.66 -2.81; Mo 4.91 5.03 -2.81; Mo 2.39 3.54 -2.72; Mo 1.50 9.36 -2.68; Mo 0.95 11.91 -2.68; Mo 2.99 0.80 -2.65; Mo 4.35 7.68 -2.63; Mo 5.15 2.13 -2.62; O 1.33 5.00 -1.47; O 4.12 3.71 -1.33; O 3.36 9.23 -1.31; O 0.68 13.48 -1.18; O 3.26 14.40 -1.14; O 0.61 8.35 -1.10; Zr 5.05 15.08 -0.08; Zr 2.43 7.71 -0.02; Zr 5.07 10.07 -0.01; Zr 2.41 12.77 -0.01; Zr 2.60 2.55 0.03; Zr 5.12 5.05 0.09; O 0.84 1.57 0.66; Zr 4.88 2.49 17.59; Zr 2.37 0.04 17.60; Zr 2.48 10.25 17.60; Zr 5.13 7.47 17.62; Zr 5.04 12.64 17.62; Zr 2.25 5.15 17.63; Mo 0.03 5.48 19.90; Mo 2.27 6.97 19.94; Mo 1.39 12.40 19.98; Mo 0.86 0.01 19.99; Mo 4.24 11.04 20.01; Mo 3.75 13.79 20.01; Mo 3.36 1.35 20.04; Mo 3.01 4.07 20.06; Mo 0.60 2.71 20.07; Mo 4.58 8.33 20.13; Mo 1.76 9.68 20.14"}}, "polarised_downwards": {"outcome": "It stays polar, with 102% of the bulk's polarisation across its middle.", "between_the_outermost_cation_planes_A": 17.63, "barriers_at_the_bottom_and_top_eV": {"HSE06's edges on r²SCAN+rVV10's line-up": {"for_electrons": [1.81, 1.61], "for_holes": [3.74, 3.94]}, "r²SCAN+rVV10": {"for_electrons": [1.41, 1.2], "for_holes": [3.01, 3.21]}, "PBEsol": {"for_electrons": [1.18, 1.0], "for_holes": [2.67, 2.85]}, "LDA": {"for_electrons": [1.13, 0.95], "for_holes": [2.68, 2.86]}, "RPBE": {"for_electrons": [1.24, 1.05], "for_holes": [2.72, 2.91]}, "TASK": {"for_electrons": [1.69, 1.46], "for_holes": [3.43, 3.66]}, "PBEsol_on_a_finer_k-mesh": {"for_electrons": [1.19, 1.01], "for_holes": [2.66, 2.84]}}, "upward_field_in_the_film_MV_per_cm": {"r²SCAN+rVV10": -1.1, "PBEsol": -1.0, "LDA": -1.0, "RPBE": -1.1, "TASK": -1.3}, "r²SCAN+rVV10_in_the_middle": {"upward_polarisation_of_its_structure_at_no_field_uC_per_cm2": -55.6, "upward_displacement_field_uC_per_cm2": -56.1, "strain_across_the_film_percent": -0.2}, "r²SCAN+rVV10_cation_planes_from_the_bottom": {"height_A": [0.0, 2.48, 5.01, 7.54, 10.08, 12.62, 15.16, 17.63], "cations'_offset_above_their_layer's_anions_A": [null, -0.3, -0.3, -0.3, -0.3, -0.29, -0.28, null], "that_offset_in_the_bulk_A": [-0.29, -0.29, -0.29, -0.29, -0.29, -0.29, -0.29, -0.29], "states_at_the_Fermi_level_per_eV_and_cation": [0.14, 0.0068, 0.0006, 5.6e-05, 0.00011, 0.0015, 0.017, 0.26], "cations'_mean_Bader_charge_e": [2.24, 2.67, 2.68, 2.68, 2.68, 2.68, 2.67, 2.14]}, "r²SCAN+rVV10_interfaces": {"bottom": {"outermost_cations_to_the_electrode's_first_plane_A": 2.54, "that_plane's_buckling_A": 0.41, "outermost_non-metals'_heights_beyond_those_cations_A": {"O": [0.23, 0.24, 0.47, 0.84, 0.85, 1.25]}, "contacts_from_the_film_to_the_electrode": [{"pair": "O–Mo", "per_nm2": 12.5, "shortest_and_mean_A": [2.1, 2.18]}, {"pair": "Zr–Mo", "per_nm2": 27.5, "shortest_and_mean_A": [2.79, 3.21]}], "the_film_is_reconstructed_here": "Its atoms under the outermost cations lie up to 0.8 Å from the bulk's sites.", "Bader_charge_of_the_electrode's_nearer_half_e_per_nm2": 0.51, "outermost_non-metals'_mean_Bader_charges_e": {"O": -1.26}, "search": "PET-MAD relaxed 192 structures, and DFT tried 4. In J/m² over the chosen one they had 0.16, 0.07, 0.00, 0.05 in r²SCAN+rVV10, roughly, and -0.09, -0.02, 0.00, 0.00 on PET-MAD."}, "top": {"outermost_cations_to_the_electrode's_first_plane_A": 2.61, "that_plane's_buckling_A": 0.12, "contacts_from_the_film_to_the_electrode": [{"pair": "Zr–Mo", "per_nm2": 30.0, "shortest_and_mean_A": [2.75, 3.34]}], "Bader_charge_of_the_electrode's_nearer_half_e_per_nm2": -3.66, "search": "Of 192 structures relaxed on PET-MAD, no other was distinct and low enough to try in DFT."}}, "r²SCAN+rVV10_structure": {"formula": "Zr48O90Mo55", "cell_A": [[5.269, 0.0, 0.0], [0.0, 15.177, 0.0], [0.378, 5.836, 31.406]], "only_these_atoms_are_printed": "those from 0.7 Å inside the outermost cations' planes to 3.7 Å outside", "atoms_x_y_z_A": "Mo 5.20 12.26 -2.73; Mo 2.75 10.78 -2.68; Mo 0.89 6.67 -2.58; Mo 2.21 13.53 -2.57; Mo 1.22 3.89 -2.57; Mo 3.80 5.27 -2.56; Mo 1.56 1.16 -2.56; Mo 3.92 2.50 -2.55; Mo 4.56 15.01 -2.47; Mo 3.14 7.90 -2.36; Mo 0.45 9.54 -2.32; O 4.28 11.06 -1.25; O 3.55 13.74 -0.85; O 3.81 3.83 -0.84; O 1.14 4.01 -0.47; O 0.67 9.37 -0.24; O 3.25 8.22 -0.23; Zr 5.25 2.46 -0.09; Zr 2.55 0.21 -0.08; Zr 2.53 5.35 -0.08; Zr 5.19 7.51 -0.01; Zr 2.60 10.10 0.07; Zr 5.18 12.76 0.18; O 4.54 3.46 16.95; O 4.52 8.57 16.96; O 1.93 4.21 16.98; Zr 0.14 0.05 17.62; Zr 2.79 7.62 17.62; Zr 0.19 5.13 17.62; Zr 2.82 2.51 17.62; Zr 2.77 12.66 17.64; Zr 0.13 10.24 17.66; Mo 0.15 2.84 20.18; Mo 1.68 9.76 20.20; Mo 1.13 12.50 20.21; Mo 4.04 11.14 20.21; Mo 2.50 4.30 20.22; Mo 4.53 8.40 20.23; Mo 3.13 1.43 20.24; Mo 2.05 7.03 20.26; Mo 3.60 13.87 20.27; Mo 4.90 5.66 20.28; Mo 0.76 0.04 20.30"}}, "notes_on_the_results": {"doubts": ["With the film polarised upwards, in LDA a band edge at a face is within 0.3 eV of the Fermi level or past it, which may pin that method there.", "A finer k-mesh moves one of its differences of energy by 0.23 eV a cell (by 1%), as is shown beside it."]}, "run_times": ["r²SCAN+rVV10 relaxation of the film's bulk crystal in VASP (12 atoms): 608 s on 32 vCPUs (AMD EPYC).", "r²SCAN+rVV10, PBEsol, LDA, RPBE, TASK band edges of the film's bulk crystal in VASP (12 atoms): 92 s on 32 vCPUs (AMD EPYC).", "HSE06 band edges of the film's bulk crystal in VASP (12 atoms): 2,387 s on 32 vCPUs (AMD EPYC).", "r²SCAN+rVV10 Berry phases and PBEsol optical permittivity of the film's bulk crystal in VASP (12 atoms): 736 s on 32 vCPUs (AMD EPYC).", "r²SCAN+rVV10 relaxation of an electrode's bulk crystal in VASP (2 atoms): 164 s on 16 vCPUs (AMD EPYC).", "r²SCAN+rVV10 relaxation and single points of a molecule in VASP (2 atoms): 313 s on 16 vCPUs (AMD EPYC).", "search for an interface's structure with the learned potential PET-MAD, 4 runs (121 to 127 atoms): 303 to 710 s each on 32 vCPUs (AMD EPYC).", "first relaxation of a capacitor with the learned potential PET-MAD, 10 runs (163 to 199 atoms): 13 to 83 s each on 8 vCPUs (AMD EPYC, Intel Xeon).", "r²SCAN+rVV10 relaxation of a capacitor in VASP, with steps from PET-MAD, 14 runs (163 to 199 atoms): 1,697 to 6,857 s each on 32 vCPUs (AMD EPYC, Intel Xeon).", "r²SCAN+rVV10 single point of a capacitor in VASP, with Bader charges by critic2, 3 runs (193 to 199 atoms): 1,140 to 1,706 s each on 32 vCPUs (AMD EPYC, Intel Xeon).", "PBEsol, LDA, RPBE single points of a capacitor in VASP, 3 runs (193 to 199 atoms): 1,180 to 1,703 s each on 32 vCPUs (AMD EPYC, Intel Xeon).", "PBEsol single point of a capacitor in VASP, 3 runs (193 to 199 atoms): 1,006 to 1,177 s each on 32 vCPUs (AMD EPYC, Intel Xeon).", "r²SCAN+rVV10 single point of a capacitor with spin in VASP, 3 runs (193 to 199 atoms): 2,459 to 4,208 s each on 32 vCPUs (AMD EPYC).", "TASK single point of a capacitor in VASP, 3 runs (193 to 199 atoms): 1,521 to 1,677 s each on 32 vCPUs (AMD EPYC, Intel Xeon).", "r²SCAN+rVV10 band edges and Berry phase of a crystal that repeats the film's middle in VASP, 3 runs (12 atoms): 90 to 98 s each on 32 vCPUs (AMD EPYC, Intel Xeon)."]}